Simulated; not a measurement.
{"formula": "NiAuO2", "space_group": "R-3m", "property": "magnetic ordering temperature, exchange couplings and magnons", "method": {"name": "r²SCAN linear response, with a classical Monte Carlo", "program": "The DFT code and UppASD 6.0.2"}, "notes": ["These values belong to the calculated collinear order, which may well not be the real one, and another order would have others.", "The spins are turned slightly, with all the electrons free to relax, and the energy is mapped on E = −Σ J e·e over pairs of unit vectors, so a positive J favours parallel spins.", "The response leaves out the U with which the crystal was relaxed.", "The Curie–Weiss temperature is much rougher than an ordering temperature, and can have the wrong sign where couplings compete.", "A coupling's neighbours are the number of such pairs that an atom of its first site has, on average.", "The values leave out spin–orbit coupling.", "The remaining notes are on the crystal's structure and ground state.", "r²SCAN+U can choose the wrong magnetic order, or give one to a crystal that really has none."], "caution": "Some of these results are doubtful; see the notes after them.", "values": {"curie_temperature_K": 176, "mean_field_temperature_K": 200, "curie_weiss_temperature_K": 200, "model_keeps_the_order": true, "magnon_bandwidth_meV": 138, "mean_spins_with_what_they_induce_μB": {"Ni": 1.05}, "chief_couplings": [{"pair": "Ni–Ni", "distance_Å": 2.98, "neighbours": 6, "J_meV": 0.44}, {"pair": "Ni–Ni", "distance_Å": 5.16, "neighbours": 6, "J_meV": -0.73}, {"pair": "Ni–Ni", "distance_Å": 5.96, "neighbours": 6, "J_meV": 5.24}, {"pair": "Ni–Ni", "distance_Å": 6.93, "neighbours": 6, "J_meV": 1.34}, {"pair": "Ni–Ni", "distance_Å": 7.55, "neighbours": 12, "J_meV": 0.23}, {"pair": "Ni–Ni", "distance_Å": 8.64, "neighbours": 12, "J_meV": 0.9}, {"pair": "Ni–Ni", "distance_Å": 8.94, "neighbours": 6, "J_meV": 0.6}]}, "structure": {"cell": {"a": 2.98, "c": 18.051}, "sites": [["Ni", "3a", 0, 0, 0], ["Au", "3b", 0, 0, 0.5], ["O", "6c", 0, 0, 0.3892]], "relaxed_in": "r²SCAN+U (U = 2.4 eV on Ni)", "starting_structure": "a calculated one from the Materials Project"}, "ground_state": {"method": "r²SCAN+U", "program": "dft", "energy_above_hull_meV_per_atom": 0, "magnetic_order": "ferromagnetic", "kind_of_order_is_decided_in_this_method": false}, "notes_on_the_results": {"notes": ["An oxide or a halide without a gap is often a false metal, whose couplings can be far from the real crystal's.", "In this calculation it is a metal. The moment on Au (0.17 μB) counts as induced, and not as a spin. Induced moments are by Hirshfeld's partitioning.", "All of one atom's couplings add up to: Ni +51.6 meV. The model fades them out between 12 and 24 Å, and each sum is of the faded ones, though the chief couplings are given whole.", "In the model this order is stable against every small turn, so no spiral, canting or other order lies lower.", "Moments this small change their size as they turn, which the model leaves out, so the temperatures may be wrong by a factor of two or more.", "The magnons are from linear spin-wave theory without anisotropy, and the stiffness D of ħω = Dq² is 546 meV Å², the geometric mean of three principal values that run from 490 to 680. That is an exchange stiffness A of 5.0 pJ/m. But the long waves depend too much on distant couplings for that to be given as a value. The higher magnons would be broadened by the electrons' spin flips. The model holds these small moments at a fixed size, so its magnons may be far off.", "The response is on a k-mesh of 2,646 points, with a smearing of 0.1 eV.", "A metal's distant couplings converge slowly. In our test on 142 metals of up to 16 atoms, by the force theorem, a k-mesh 1.5 times as fine, with the couplings faded out by 36 Å, changed the mean-field temperature by a median 1%. It changed those stiffnesses and magnon speeds that we would give as values by a median 3%, and one in ten by over 14%, and it reversed the order's stability against small turns in 9 of the metals.", "The remaining notes are on the crystal's structure and ground state.", "The magnetic order is undecided, since the lowest states are too close to rank with confidence.", "The crystal comes out as a metal with its U, which suits insulators: a U favours moments, and an order of charges or orbitals that would open a gap can be missed."]}, "run_times": {"this_property": ["r²SCAN single point (4 atoms, 432 k-points, spin-polarised, light settings): 12 s on 4 vCPUs (Intel Xeon).", "r²SCAN single point with exchange couplings (4 atoms, 2,646 k-points, spin-polarised): 4.7 min on 4 vCPUs (Intel Xeon).", "UppASD, classical Heisenberg Monte Carlo temperature scan with the model's ground state and spin waves (1 spin and 628 couplings per cell, supercells of some thousands of spins): 7.2 min on 2 vCPUs (AMD EPYC).", "Together these used 34 vCPU-minutes."]}}